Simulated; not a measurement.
{"formula": "CaRu2P2", "space_group": "I4/mmm", "property": "a calculation that gave no result", "of": {"calculation": "a search for hops in a learned potential", "settings": {"ion": "Ca", "by": "interstitial"}}, "method": {"name": "a search for hops in a learned potential, for the crystal as relaxed in r²SCAN", "program": "UPET 0.3.1, and the DFT code"}, "structure": {"cell": {"a": 4.046, "c": 9.884}, "sites": [["Ca", "2a", 0, 0, 0], ["Ru", "4d", 0, 0.5, 0.25], ["P", "4e", 0, 0, 0.365]], "relaxed_in": "r²SCAN", "starting_structure": "a calculated one from the Materials Project"}, "ground_state": {"method": "r²SCAN", "program": "dft", "energy_above_hull_meV_per_atom": 0, "magnetic_order": "none"}, "notes_on_the_results": {"notes": ["No barrier is given for interstitial Ca, since the search in the learned potential failed to reach the saddle of a hop that may decide the barrier, and a second search, in PET-OMat, gave no sound path either. So DFT had no sound path to calculate. The search ran in the learned potential PET-MAD, in a supercell of 45 atoms that repeats every 9.9 Å, with the crystal's lattice held. The interstitial and its saddles were then relaxed again in a cell of 270 atoms (17.1 Å), whose energies are given. The interstitial can rest in several forms. Form A is a pair of Ca atoms 2.47 Å apart that share one Ca site. Form B, which is 0.02 eV higher, is at (0.00, 0.50, 0.00), with 4 P at 2.59 Å, 2 Ru at 2.75 Å and 2 Ca at 2.66 to 2.72 Å. Energies are counted from the interstitial's lowest form. The interstitial's lowest hops are one from form A to form B, in which 2 atoms move together, by 3.39 and 1.22 Å, with its saddle at 0.68 eV (1.53 in the smaller cell); one from form A to form A, in which 4 atoms move together, by 2.79, 2.79, 1.22 and 1.22 Å, at 0.68 eV (1.53 in the smaller cell); one from form B to form B, of 2.74 Å along ⟨110⟩, at 0.68 eV (1.53 in the smaller cell); one from form A to form A, in which 3 atoms move together, by 3.95, 1.22 and 1.22 Å, at 0.71 eV (1.53 in the smaller cell); one from form A to form A, in which the interstitial only turns in place, 2 atoms moving by 1.78 and 1.72 Å, at 0.71 eV (1.54 in the smaller cell). Of 32 candidate hops, 15 were followed to a saddle. The search dropped 12 of the 32 beforehand, for lying over about 5 eV halfway or for sliding to another resting place. As the potential relaxes them, without DFT, the hops that it followed to a saddle cross the crystal in the ab plane at 0.68 eV, which fails a check and may be far off. That figure doesn't count as a value. Halfway along, and roughly relaxed by the potential in the smaller cell, one hop whose saddle wasn't reached lies at 0.03 eV (though its saddle is probably over 0.08). The search broke down there, so that is no result. The search was then repeated with PET-OMat as the potential. As the potential relaxes them, without DFT, the hops that it followed to a saddle cross the crystal in the ab plane at 0.79 eV, which fails a check and may be far off. That figure doesn't count as a value. Halfway along, and roughly relaxed by the potential in the smaller cell, 2 hops whose saddles weren't reached lie at 0.03 eV and 0.07 eV. The search broke down there, so that is no result. Every barrier, place, length and energy here, but the perfect crystal's, comes from structures that the learned potential relaxed and DFT didn't. Fixed settings of the search for hops, unless a run says otherwise: BFGS relaxes the defect's forms to 0.015 eV/Å or for 150 steps, whichever comes first. Each hop is first relaxed halfway along, in up to 5 of the roomiest ways past the atoms in between. Only hops that may bear on a barrier, and a few more, get a band, by one of those ways. Another way gets one only if its middle lies below that band's top, so a lower way can be missed. A band starts with 5 to 9 images between its ends, and has springs of 1 eV/Å² and the improved tangent. FIRE moves it to 0.3 eV/Å or for 25 steps, and then, with its top image climbing and looser limits for the others, to 0.04 eV/Å or for 80 steps. A band that passes a resting place is split there. A top image that hasn't settled is then moved on its own, by BFGS. A hop is given up if its ends relax to other places, if over 0.12 eV/Å is left on its top image, or if an atom jumps over 2.2 Å between images. In a larger cell BFGS relaxes each form and saddle to 0.01 eV/Å or for 110 steps, with a saddle kept from moving along its unstable mode, or along its band if none is found. It counts as lost there if its fastest atom's distance to one of its 4 nearest neighbours changes by over 0.3 Å. Any band still running 120 minutes into the search is stopped, and so is any relaxation at 180 minutes. Fixed settings of the denser bands in PET-MAD: up to 12 hops that still have no saddle, and may decide the easiest path or the barrier that was asked for, get such bands from two starts, and keep the lower. Those have 7 to 35 images between their ends, whatever number the run has set, and springs of 5 eV/Å². FIRE moves them whole for up to 250 steps, and only then do their top images climb, by BFGS. They are given up 220 minutes into the search, and in this potential the search's other two limits on time are 180 minutes longer than usual. Within one search, any second potential only recalculates the energies, with no atom moved, and its figures aren't given here."]}, "run_times": {"this_calculation": ["The learned potential PET-MAD, relaxations and nudged elastic bands for an interstitial's hops, then single points of the smaller cell in PET-OMat (46 atoms, at least 15 paths, minima and saddles relaxed again with 271 atoms): 2.7 h on 16 vCPUs (AMD EPYC).", "The learned potential PET-OMat, relaxations and nudged elastic bands for an interstitial's hops, then single points of the smaller cell in PET-MAD (46 atoms, at least 17 paths, minima and saddles relaxed again with 271 atoms): 38 min on 16 vCPUs (AMD EPYC).", "Together these used 54 vCPU-hours."]}}